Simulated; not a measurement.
{"formula": "GeAs", "space_group": "R3m", "property": "relaxed structure and formation energy", "method": {"name": "r²SCAN+rVV10", "program": "dft", "known_error": "On layered crystals in our tests, it missed measured formation enthalpies by 0.08 eV per atom and volumes by 1.9% on average. Its competing phases and elements may have used any of our builds. Put on one zero, their energies agreed within 0.13 meV per atom in nine of ten, but about one magnetic run in fifty ended in another state."}, "notes": ["A learned potential took the relaxation's first steps, and DFT finished it. No distortion of lower symmetry was looked for, except any that an order of spins or orbitals brings, so the crystal may be unstable against one.", "The hull is built from a list of measured and predicted phases of these elements, in the same method. Most of those were relaxed by a learned potential and then loosely by DFT, which in a few left the potential's cell as it was.", "A label such as Ge1 counts that element's sites, in the structure's order."], "caution": "Some of these results are doubtful; see the notes after them.", "values": {"formation_energy_eV_per_atom": -0.036, "energy_above_hull_meV_per_atom": 20, "cohesive_energy_eV_per_atom": 3.6, "band_gap_eV": 0.0, "states_at_fermi_level_per_eV_per_atom": 0.02, "unenhanced_sommerfeld_coefficient_mJ_per_K2_per_mol_of_atoms": 0.05, "density_g_per_cm3": 5.08, "volume_Å3_per_atom": 24.13, "magnetic_order": "none", "dimensions_of_bonding": 2, "is_polar": true, "nearest_neighbours_Å": {"Ge–As": 2.45}, "neighbours": {"Ge1": "3 As at 2.45 Å and 1 Ge at 2.45 Å [GeAs₃, with angles of 101°]", "Ge2": "3 As at 2.45 Å and 1 Ge at 2.45 Å [GeAs₃, with angles of 101°]", "As1": "3 Ge at 2.45 Å", "As2": "3 Ge at 2.45 Å"}, "lowest_mixture_of_other_formulas": [{"formula": "GeAs2", "space_group": "Pbam", "share_of_atoms": 0.75, "formation_energy_eV_per_atom": -0.059, "structure_is_from": "the Materials Project"}, {"formula": "Ge", "share_of_atoms": 0.25}], "energy_above_that_mixture_meV_per_atom": 9}, "measured": ["Measured on GeAs (monoclinic layered, C2/m): band gap 0.8 eV (single crystal, 77 K, scanning tunnelling spectroscopy).", "Measured on GeAs (tetragonal high-pressure phase (distorted NaCl), quenched, I4mm): density 6.1 g/cm³ (X-ray density)."], "structure": {"cell": {"a": 3.765, "c": 23.591}, "sites": [["Ge", "3a", 0, 0, 0], ["Ge", "3a", 0, 0, 0.104], ["As", "3a", 0, 0, 0.2858], ["As", "3a", 0, 0, 0.4849]], "relaxed_in": "r²SCAN+rVV10", "before_relaxation": {"source": "a calculated one from the Alexandria database", "space_group": "R3m", "cell": {"a": 3.818, "c": 25.223}, "sites": [["Ge", "3a", 0, 0, 0], ["Ge", "3a", 0, 0, 0.0987], ["As", "3a", 0, 0, 0.2879], ["As", "3a", 0, 0, 0.4775]]}}, "notes_on_the_results": {"notes": ["The states at the Fermi level are averaged over about 0.1 eV. Its bands overlap so little that this average may be what gives it most of them, so they and the Sommerfeld coefficient are only rough.", "Through its 3 As, each Ge shares corners with 6 Ge (Ge–As–Ge 101°).", "The strongest bonds, judged by their lengths, form layers, and the shortest contact between those is As–As at 3.84 Å.", "The formation energy is relative to diamond Ge and grey As.", "The crystal lies 20 meV per atom above another structure of this formula, one from the Materials Project in space group C2/m. That structure has a formation energy of −0.056 eV per atom and 23.5 Å³ per atom, and is listed with 12 atoms in its primitive cell. On its own mesh of k-points, that structure's gap is 0.8 eV in r²SCAN+rVV10 (a full calculation, which looks between those k-points, may find it up to 1 eV narrower, or closed). The Materials Project or the COD lists a sample in that space group.", "No moments survive from a start with parallel spins.", "It has no gap, as the valence and conduction bands overlap, by at least 0.08 eV.", "Its bands, in r²SCAN+rVV10, touch or overlap only slightly, and that functional can close a real gap."]}, "run_times": {"relaxation_and_ground_state": ["The learned potential PET-MAD, first guess at the structure, which DFT may not use (4 atoms): 10 s on 4 vCPUs (Intel Xeon).", "r²SCAN+rVV10 single point, 3 runs (4 atoms): from 5 s (196 k-points, light settings) to 7 s (196 k-points, spin-polarised, light settings) on 4 vCPUs (Intel Xeon), summing to 18 s.", "r²SCAN+rVV10 relaxation, 2 runs (4 atoms): 12 s (242 k-points, 7 steps) and 14 s (400 k-points, 6 steps) on 4 vCPUs (Intel Xeon).", "r²SCAN+rVV10 relaxation (4 atoms, 2,700 k-points, 6 steps): 18 s on 16 vCPUs (AMD EPYC).", "r²SCAN+rVV10 single point with band energies, 2 runs (4 atoms, 512 k-points): 7 s (bands at 9 k-points) and 26 s (bands at 268 k-points) on 4 vCPUs.", "r²SCAN+rVV10 single point with band energies (4 atoms, 512 k-points, bands at 969 k-points): 13 s on 16 vCPUs (AMD EPYC).", "Together these used 14 vCPU-minutes."]}}